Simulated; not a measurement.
{"formula": "VMnP", "space_group": "Pnma", "property": "plasma frequency and Fermi velocity", "method": {"name": "r²SCAN", "program": "The DFT code and BoltzTraP2 26.3.1", "known_error": "In our tests on 28 metals, its plasma frequencies missed the measured ones by 13% in the median and were mostly too high, most of all in the magnets Fe and FeSn, at 1.7 and 2.6 times the measured."}, "notes": ["BoltzTraP2 interpolated the bands from 1000 irreducible k-points. The sums over the Fermi surface are at 300 K, without spin–orbit coupling. The plasma frequency is Drude's, unscreened. All electrons are taken to have one mean free path λ, which isn't calculated. Correlations that make electrons heavier are left out.", "These are the figures of the magnetic order that is given, and can change much with that order.", "The remaining notes are on the crystal's structure and ground state.", "r²SCAN can give a metal moments that are too large, or that the real one lacks, and can choose the wrong order."], "structure": {"cell": {"a": 5.968, "b": 3.367, "c": 7.138}, "sites": [["V", "4c", 0.0355, 0.25, 0.1641], ["Mn", "4c", 0.1417, 0.25, 0.5618], ["P", "4c", 0.2584, 0.25, 0.8649]], "relaxed_in": "r²SCAN", "starting_structure": "a calculated one from the Open Quantum Materials Database"}, "values": {"plasma_frequency_eV": 2.87, "rms_fermi_velocity_1e5_m_per_s": 2.54, "resistivity_times_mean_free_path_1e-16_ohm_m2": 16.1, "lowest_plasma_frequency_eV": 2.78, "highest_plasma_frequency_eV": 3.03, "resistivity_times_mean_free_path_along_best_axis_1e-16_ohm_m2": 14.0, "resistivity_times_mean_free_path_along_worst_axis_1e-16_ohm_m2": 18.3}, "ground_state": {"method": "r²SCAN", "program": "dft", "energy_above_hull_meV_per_atom": 0, "magnetic_order": "antiferromagnetic"}, "notes_on_the_results": {"notes": ["The plasma frequency is 3.03 eV along b, 2.80 along a and 2.78 along c, with a root mean square of 2.87. On their own k-mesh, these sums have 0.59 states per eV and atom at the Fermi level.", "The resistivity times λ is 14.0 × 10⁻¹⁶ Ω m² along b, 16.7 along c and 18.3 along a, with a harmonic mean of 16.1."]}, "run_times": {"this_property": ["r²SCAN single point with band energies, 6 runs (12 atoms, 600 k-points, spin-polarised): from 25 s (bands at 155 k-points) to 42 s (bands at 320 k-points) on 16 vCPUs (AMD EPYC), summing to 3.2 min.", "BoltzTraP2, band interpolation and Boltzmann transport, 3 runs (12 atoms): from 5 s (14 bands, 155 irreducible k-points) to 8 s (16 bands, 1,000 irreducible k-points) on 4 vCPUs (AMD EPYC), summing to 18 s.", "Together these used 52 vCPU-minutes."]}}